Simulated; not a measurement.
{"formula": "Y5AgAl2", "space_group": "I4/mcm", "property": "relaxed structure and formation energy", "method": {"name": "r²SCAN", "program": "dft", "known_error": "On alloys and other crystals with few anions or none in our tests, it missed measured formation enthalpies by 0.05 eV per atom and volumes by 1.5% on average. Its competing phases and elements may have used any of our builds. Put on one zero, their energies agreed within 0.13 meV per atom in nine of ten, but about one magnetic run in fifty ended in another state."}, "notes": ["A learned potential took the relaxation's first steps, and DFT finished it. No distortion of lower symmetry was looked for, except any that an order of spins or orbitals brings, so the crystal may be unstable against one.", "The hull is built from a list of measured and predicted phases of these elements, in the same method. Most of those were relaxed by a learned potential and then loosely by DFT, which in a few left the potential's cell as it was.", "In our tests the cohesive energies of 22 transition metals missed by 0.4 eV per atom on average, and a compound carries its elements' errors in proportion.", "The states at the Fermi level are averaged over about 0.1 eV.", "A label such as Y1 counts that element's sites, in the structure's order.", "The formation energy is relative to hcp Y (ferromagnetic in r²SCAN, unlike the real metal; the moments lower that metal by about 40 meV per Y atom), fcc Ag and fcc Al.", "Our list of phases has no other structure of this formula, so none was compared."], "values": {"formation_energy_eV_per_atom": -0.299, "energy_above_hull_meV_per_atom": 34, "cohesive_energy_eV_per_atom": 4.13, "band_gap_eV": 0.0, "states_at_fermi_level_per_eV_per_atom": 0.74, "unenhanced_sommerfeld_coefficient_mJ_per_K2_per_mol_of_atoms": 1.75, "density_g_per_cm3": 4.63, "volume_Å3_per_atom": 27.18, "magnetic_order": "none", "dimensions_of_bonding": 3, "is_polar": false, "nearest_neighbours_Å": {"Al–Al": 2.63, "Y–Al": 3.05, "Y–Ag": 3.23}, "neighbours": {"Y1": "4 Al at 3.05 Å, 8 Y at 3.59 Å and 2 Ag at 3.69 Å", "Y2": "3 Al (2 at 3.13 and 1 at 3.15 Å), 2 Ag at 3.23 Å and 10 Y at 3.50 to 4.03 Å", "Ag": "10 Y (8 at 3.23 and 2 at 3.69 Å)", "Al": "1 Al at 2.63 Å and 8 Y (2 at 3.05, 4 at 3.13 and 2 at 3.15 Å)"}, "lowest_mixture_of_other_formulas": [{"formula": "Y3Al2", "space_group": "I4/mcm", "share_of_atoms": 0.625, "formation_energy_eV_per_atom": -0.4, "structure_is_by_analogy": true}, {"formula": "Y2Ag", "space_group": "Pnma", "share_of_atoms": 0.375, "formation_energy_eV_per_atom": -0.221, "structure_is_by_analogy": true}], "energy_above_that_mixture_meV_per_atom": 34}, "structure": {"cell": {"a": 7.676, "c": 14.759}, "sites": [["Y", "4c", 0, 0, 0], ["Y", "16l", 0.1692, 0.6692, 0.1473], ["Ag", "4a", 0, 0, 0.25], ["Al", "8h", 0.3791, 0.8791, 0]], "relaxed_in": "r²SCAN", "before_relaxation": {"source": "a calculated one from the Alexandria database", "space_group": "I4/mcm", "cell": {"a": 7.656, "c": 14.818}, "sites": [["Y", "4c", 0, 0, 0], ["Y", "16l", 0.1684, 0.6684, 0.1474], ["Ag", "4a", 0, 0, 0.25], ["Al", "8h", 0.3781, 0.8781, 0]]}}, "notes_on_the_results": {"notes": ["No lower state came from starting with parallel or opposed spins. The first, coarse run had moments, which died in the relaxation."]}, "run_times": {"relaxation_and_ground_state": ["The learned potential PET-MAD, first guess at the structure, which DFT may not use (16 atoms): 16 s on 4 vCPUs (Intel Xeon).", "r²SCAN single point, 8 runs (16 atoms): from 17 s (75 k-points, light settings) to 2.0 min (75 k-points, spin-polarised, light settings) on 4 vCPUs (Intel Xeon), summing to 7.4 min.", "r²SCAN single point, 3 runs (16 atoms, 75 k-points, spin-polarised, light settings): 7 to 12 s each on 16 vCPUs (AMD EPYC), summing to 27 s.", "r²SCAN relaxation, 2 runs (16 atoms, 5×5×5 k-mesh, spin-polarised, 5 steps): 33 to 81 s each on 16 vCPUs.", "r²SCAN single point with band energies (16 atoms, 5×5×5 k-mesh, bands at 70 k-points): 23 s on 16 vCPUs (Intel Xeon).", "Together these used 74 vCPU-minutes."]}}